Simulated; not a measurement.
{"material": "amorphous Ga₀.₇Ti₀.₃O₁N₀.₄₃ on monolayer MoS₂", "family": "amorphous insulators on monolayer channels", "design": {"channel": "MoS2", "host": "Ga", "guest": "Ti", "share": 0.3, "nitrogen": 0.3}, "what": "one periodic stack of amorphous Ga₀.₇Ti₀.₃O₁N₀.₄₃ and monolayer MoS₂, with two interfaces", "formula": "Ga38Mo12Ti16H8N24O57S24", "method": "A stack is periodic, with one perfect trigonal prismatic sheet of 12 formula units between the two faces of a film of the insulator. The film was melted and quenched alone by the learned potential PET-MAD, with every mass set to 25 u, and four hydrogens on each face, which extra anions balance (two H₂O in an oxide). Restraints kept it within 21 Å, the anions apart, and each hydrogen on an anion near its face. That potential, with D3's dispersion, laid the sheet on the film and set the stack's height. Then r²SCAN+rVV10 relaxed its atoms for up to about eight steps at Γ, and r²SCAN at one other k-point lined up the sheet and the film's middle by the potentials at their atoms. The insulator's edges are medians over 6 cells of the glass alone, which PET-MAD quenched and r²SCAN relaxed. They are from PBE0 with 1/ε∞ of exact exchange, in one snapshot of PET-MAD's zero-point and 300 K vibrations. The sheet is cut from the 2H crystal, as r²SCAN+rVV10 relaxes that. Its edges are the free sheet's in HSE06, each moved as spin–orbit coupling moves r²SCAN's. The code is our DFT code, but for the crystal, the spin–orbit shifts and the glass's ε∞, which are VASP's.", "check_against_measurements": {"summary": "This method failed its check, against 20 barriers for holes by photoemission on MoS₂ and WS₂ of one or more layers. A change of insulator was 1.31 eV off (root mean square), where 0.5 was allowed and predicting no change gives 1.28. The values were 1.0 eV off, and the worst, one each of TiO₂ and ZnO, 2.5 eV. Three changes of channel on silica were 0.95 eV off, against 0.57. Six conduction edges by internal photoemission were from 0.4 eV too low to 1.4 eV too high. These figures are from before hydrogen was tethered to the anions in the melt. The channel's gap, which the barrier for electrons subtracts, is unchecked, as are the density, the permittivity and the bonds.", "properties": {}}, "caveats": ["The barriers rest on the dipoles of the film's faces, which the potential and the assumed amount of hydrogen set, and the standard errors leave that out. The potential feels no long-range field, and nothing keeps a film unpolarised. So a stack's barriers are for the film's middle, between faces whose own can differ by 2 eV. An insulator that is grown on a sheet may meet it quite differently, and its screening of the sheet's gap isn't included.", "A stack has a gap if r²SCAN gives it over 0.3 eV at its one k-point. The others are averaged in, and the mean is unsound if they are the majority.", "By our own rule, a cell is partly crystallised if its cations' strongest Bragg peak is over half a perfect crystal's. Glassy ones have 0.15 to 0.4 of it, and some lie between.", "The hybrid's gaps of these glasses can miss those of real films by about 2 eV either way. Silica's is 9.9 eV against a measured 8.9 (Afanas'ev and Stesmans, 2000).", "The quick quench leaves defects in some films, such as molecules of water, or silicon with under four anions."], "this_stack": {"electron_barrier_ev": 0.963, "hole_barrier_ev": 1.103, "r2scan_gap_at_one_k_point_ev": 1.879}, "mean_of_all_stacks": {"electron_barrier_ev": 0.887, "hole_barrier_ev": 1.184, "percent_with_a_gap": 87.5}, "partly_crystallised": false, "strongest_bragg_peak_of_the_cations": 0.201, "closest_pair_across_without_hydrogen": {"atoms": "S–O", "angstrom": 3.06}, "hydrogens_on_no_anion": 0, "oxygens_with_two_or_more_hydrogens": 1, "quench_ps": 15.0, "structure_from_learned_potential": {"lattice_angstrom": [[11.0, 0.0, 0.0], [-5.5, 9.526, 0.0], [0.0, 0.0, 25.592]], "sites_fractional": [["Mo", 0.1451, 0.644, 0.0618], ["S", 0.8133, 0.3119, 0.0009], ["S", 0.8127, 0.311, 0.1228], ["Mo", 0.3129, 0.9783, 0.0618], ["S", 0.9791, 0.6453, 0.0012], ["S", 0.9802, 0.6453, 0.1229], ["Mo", 0.1455, 0.1444, 0.0616], ["S", 0.8139, 0.8123, 0.001], ["S", 0.813, 0.8125, 0.1226], ["Mo", 0.3131, 0.4789, 0.0612], ["S", 0.9791, 0.1449, 0.001], ["S", 0.9792, 0.1451, 0.1226], ["Mo", 0.4803, 0.8125, 0.0611], ["S", 0.1441, 0.4769, 0.0012], ["S", 0.1465, 0.4787, 0.1224], ["Mo", 0.4795, 0.3105, 0.0615], ["S", 0.145, 0.9773, 0.0013], ["S", 0.1465, 0.9787, 0.1229], ["Mo", 0.6472, 0.6461, 0.0616], ["S", 0.313, 0.3114, 0.0006], ["S", 0.3132, 0.312, 0.1217], ["Mo", 0.8131, 0.9785, 0.0617], ["S", 0.4815, 0.6457, 0.0007], ["S", 0.4804, 0.6475, 0.1217], ["Mo", 0.6465, 0.145, 0.0615], ["S", 0.311, 0.8103, 0.0016], ["S", 0.3126, 0.8106, 0.122], ["Mo", 0.8138, 0.478, 0.0621], ["S", 0.48, 0.1448, 0.0007], ["S", 0.4805, 0.1451, 0.1224], ["Mo", 0.9794, 0.8117, 0.0622], ["S", 0.6468, 0.4772, 0.0018], ["S", 0.6461, 0.479, 0.1221], ["Mo", 0.9789, 0.3109, 0.0619], ["S", 0.6478, 0.9795, 0.0006], ["S", 0.6461, 0.9788, 0.1222], ["N", 0.3655, 0.111, 0.4119], ["Ga", 0.035, 0.6048, 0.4237], ["O", 0.2648, 0.1969, 0.5187], ["N", 0.0341, 0.6787, 0.7544], ["O", 0.3761, 0.2314, 0.7172], ["Ti", 0.1831, 0.3894, 0.7474], ["O", 0.5384, 0.5402, 0.5254], ["O", 0.3104, 0.9189, 0.7143], ["Ga", 0.4348, 0.3203, 0.7869], ["N", 0.0132, 0.1313, 0.5948], ["Ga", 0.0269, 0.8147, 0.8003], ["O", 0.4042, 0.2029, 0.2588], ["O", 0.794, 0.3449, 0.7513], ["Ti", 0.5595, 0.6297, 0.759], ["O", 0.8891, 0.666, 0.2694], ["Ga", 0.6914, 0.4824, 0.4181], ["Ga", 0.0503, 0.7643, 0.3059], ["Ti", 0.2184, 0.7133, 0.7282], ["O", 0.2671, 0.5091, 0.502], ["O", 0.9678, 0.3554, 0.5349], ["O", 0.6996, 0.0829, 0.546], ["N", 0.4188, 0.9005, 0.8782], ["N", 0.1394, 0.5285, 0.3874], ["O", 0.3621, 0.7547, 0.662], ["Ti", 0.7591, 0.5977, 0.8402], ["N", 0.9281, 0.8891, 0.6793], ["O", 0.4391, 0.7907, 0.5511], ["N", 0.3253, 0.5733, 0.8863], ["O", 0.0454, 0.8689, 0.5657], ["O", 0.5935, 0.4937, 0.7908], ["Ti", 0.7702, 0.495, 0.2934], ["Ga", 0.5781, 0.1385, 0.5672], ["Ga", 0.5129, 0.0826, 0.3823], ["Ti", 0.4334, 0.2025, 0.6509], ["O", 0.0552, 0.2067, 0.8725], ["Ga", 0.8736, 0.4376, 0.5038], ["N", 0.4088, 0.6725, 0.3185], ["N", 0.272, 0.3239, 0.8064], ["Ga", 0.3601, 0.2771, 0.3883], ["O", 0.1647, 0.411, 0.2843], ["Ga", 0.3407, 0.6556, 0.388], ["N", 0.4402, 0.0242, 0.6195], ["N", 0.9078, 0.2108, 0.3907], ["Ga", 0.4015, 0.1575, 0.4865], ["O", 0.8149, 0.5339, 0.5511], ["O", 0.2389, 0.1125, 0.6292], ["N", 0.082, 0.2295, 0.71], ["Ti", 0.7674, 0.3564, 0.6762], ["Ga", 0.6825, 0.9501, 0.7958], ["Ga", 0.9186, 0.8174, 0.4125], ["Ti", 0.3389, 0.8279, 0.6005], ["O", 0.4584, 0.596, 0.4177], ["O", 0.674, 0.6932, 0.7035], ["Ga", 0.9496, 0.489, 0.7871], ["Ga", 0.0127, 0.6999, 0.5505], ["O", 0.6925, 0.5262, 0.3485], ["Ga", 0.0028, 0.0386, 0.7317], ["O", 0.8336, 0.49, 0.8417], ["Ti", 0.3524, 0.4895, 0.2896], ["O", 0.3753, 0.3509, 0.324], ["O", 0.5812, 0.189, 0.699], ["O", 0.8303, 0.7273, 0.7823], ["Ga", 0.195, 0.4068, 0.8558], ["O", 0.6391, 0.2346, 0.3472], ["Ga", 0.3389, 0.0189, 0.2762], ["Ga", 0.1102, 0.1327, 0.4723], ["O", 0.7344, 0.1298, 0.8308], ["N", 0.2224, 0.2969, 0.429], ["Ti", 0.6127, 0.4224, 0.562], ["Ga", 0.3859, 0.4541, 0.4714], ["Ga", 0.5184, 0.9893, 0.6855], ["O", 0.1663, 0.9612, 0.3095], ["O", 0.3881, 0.919, 0.235], ["Ti", 0.7136, 0.8285, 0.6501], ["Ga", 0.9248, 0.2018, 0.8219], ["O", 0.6373, 0.3057, 0.6164], ["O", 0.2926, 0.7102, 0.7864], ["N", 0.9195, 0.0728, 0.484], ["Ti", 0.1412, 0.5098, 0.5446], ["O", 0.1562, 0.6793, 0.59], ["O", 0.573, 0.9953, 0.7548], ["Ga", 0.0433, 0.9769, 0.6188], ["O", 0.3858, 0.9418, 0.3382], ["N", 0.4612, 0.1625, 0.8049], ["Ga", 0.6396, 0.7292, 0.429], ["Ga", 0.2034, 0.9464, 0.3862], ["O", 0.3606, 0.7953, 0.434], ["O", 0.1607, 0.6887, 0.2855], ["Ga", 0.3065, 0.0547, 0.7531], ["Ga", 0.3408, 0.565, 0.6552], ["O", 0.817, 0.5404, 0.6745], ["O", 0.6506, 0.3886, 0.2395], ["Ga", 0.4046, 0.7395, 0.845], ["N", 0.5699, 0.7591, 0.8086], ["N", 0.753, 0.8496, 0.576], ["Ga", 0.6353, 0.1812, 0.778], ["O", 0.4322, 0.5073, 0.2267], ["O", 0.4072, 0.9966, 0.5119], ["Ti", 0.4831, 0.8966, 0.4821], ["N", 0.1254, 0.0076, 0.7819], ["O", 0.8894, 0.3149, 0.6493], ["O", 0.0808, 0.9771, 0.4329], ["Ga", 0.8132, 0.3095, 0.3752], ["Ti", 0.8007, 0.0471, 0.4285], ["N", 0.0521, 0.3936, 0.8035], ["Ga", 0.3646, 0.7943, 0.2855], ["O", 0.2516, 0.0777, 0.8879], ["Ga", 0.3868, 0.0445, 0.8649], ["O", 0.7642, 0.6675, 0.4457], ["O", 0.1673, 0.5287, 0.7045], ["N", 0.5748, 0.2765, 0.5196], ["Ga", 0.2416, 0.2635, 0.5883], ["N", 0.0611, 0.6155, 0.4965], ["O", 0.6157, 0.0368, 0.4304], ["O", 0.8983, 0.4356, 0.3165], ["O", 0.9506, 0.7691, 0.868], ["O", 0.39, 0.521, 0.7221], ["O", 0.6474, 0.5757, 0.8954], ["O", 0.5032, 0.3873, 0.4366], ["O", 0.8756, 0.0348, 0.7825], ["N", 0.8327, 0.4363, 0.4309], ["O", 0.7886, 0.8821, 0.3935], ["O", 0.6666, 0.9537, 0.665], ["O", 0.6165, 0.8267, 0.4827], ["O", 0.4432, 0.3494, 0.6074], ["Ti", 0.8465, 0.0485, 0.5525], ["Ga", 0.8717, 0.7026, 0.7103], ["N", 0.0398, 0.7548, 0.382], ["N", 0.2091, 0.4217, 0.6077], ["Ga", 0.1682, 0.1392, 0.8418], ["O", 0.5252, 0.6669, 0.6212], ["Ti", 0.5752, 0.7192, 0.5526], ["Ga", 0.0945, 0.3431, 0.4032], ["Ga", 0.0349, 0.2794, 0.644], ["Ga", 0.0917, 0.5114, 0.3129], ["H", 0.5075, 0.268, 0.2485], ["H", 0.6505, 0.4307, 0.206], ["H", 0.3862, 0.2638, 0.2863], ["H", 0.3846, 0.4463, 0.1974], ["H", 0.5663, 0.588, 0.8957], ["H", 0.2899, 0.5904, 0.9206], ["H", 0.0009, 0.7614, 0.8973], ["H", 0.4189, 0.8869, 0.9175]]}, "structure_after_r2scan": {"lattice_angstrom": [[11.0, 0.0, 0.0], [-5.5, 9.526, 0.0], [0.0, 0.0, 25.592]], "sites_fractional": [["Mo", 0.1388, 0.6019, 0.0581], ["S", 0.8062, 0.2687, 0.9964], ["S", 0.8052, 0.2686, 0.1188], ["Mo", 0.3055, 0.936, 0.0581], ["S", 0.9728, 0.6029, 0.9967], ["S", 0.9721, 0.6019, 0.1189], ["Mo", 0.1388, 0.1025, 0.058], ["S", 0.8066, 0.7701, 0.9969], ["S", 0.8057, 0.7692, 0.119], ["Mo", 0.3065, 0.4369, 0.0579], ["S", 0.9724, 0.1019, 0.9968], ["S", 0.9722, 0.102, 0.1191], ["Mo", 0.4729, 0.7696, 0.0575], ["S", 0.1382, 0.4343, 0.9972], ["S", 0.1391, 0.4357, 0.1191], ["Mo", 0.472, 0.2689, 0.0577], ["S", 0.1387, 0.9356, 0.9969], ["S", 0.1393, 0.9359, 0.1193], ["Mo", 0.6398, 0.6033, 0.0575], ["S", 0.3054, 0.2701, 0.9969], ["S", 0.3059, 0.2697, 0.1189], ["Mo", 0.8058, 0.936, 0.058], ["S", 0.473, 0.6028, 0.9965], ["S", 0.4742, 0.6047, 0.1183], ["Mo", 0.6388, 0.1025, 0.0575], ["S", 0.305, 0.769, 0.9975], ["S", 0.3059, 0.7687, 0.1189], ["Mo", 0.8061, 0.4353, 0.0575], ["S", 0.4717, 0.1027, 0.9965], ["S", 0.4726, 0.1027, 0.1188], ["Mo", 0.9726, 0.7693, 0.0582], ["S", 0.639, 0.435, 0.9967], ["S", 0.6396, 0.4364, 0.1179], ["Mo", 0.9721, 0.2682, 0.058], ["S", 0.6396, 0.936, 0.9964], ["S", 0.6387, 0.9362, 0.1187], ["N", 0.3693, 0.1097, 0.4151], ["Ga", 0.0402, 0.6152, 0.4257], ["O", 0.2589, 0.1968, 0.5192], ["N", 0.056, 0.7004, 0.7576], ["O", 0.3791, 0.2468, 0.7172], ["Ti", 0.1801, 0.4042, 0.7464], ["O", 0.5426, 0.5471, 0.5259], ["O", 0.3234, 0.9331, 0.7189], ["Ga", 0.4404, 0.3468, 0.7844], ["N", 0.0143, 0.1416, 0.5963], ["Ga", 0.0383, 0.8334, 0.8039], ["O", 0.422, 0.2074, 0.2586], ["O", 0.8016, 0.3587, 0.7501], ["Ti", 0.5224, 0.6569, 0.767], ["O", 0.9048, 0.6834, 0.2695], ["Ga", 0.6981, 0.4918, 0.4176], ["Ga", 0.065, 0.7772, 0.3068], ["Ti", 0.236, 0.7257, 0.7284], ["O", 0.2721, 0.5172, 0.5027], ["O", 0.9742, 0.3635, 0.5346], ["O", 0.6965, 0.0867, 0.5452], ["N", 0.3617, 0.8995, 0.8737], ["N", 0.1447, 0.542, 0.3911], ["O", 0.3654, 0.7642, 0.6606], ["Ti", 0.7562, 0.6184, 0.836], ["N", 0.9256, 0.898, 0.6816], ["O", 0.447, 0.7965, 0.5544], ["N", 0.2967, 0.5927, 0.8908], ["O", 0.0481, 0.8755, 0.5695], ["O", 0.5882, 0.5293, 0.788], ["Ti", 0.7846, 0.5125, 0.2927], ["Ga", 0.5883, 0.1533, 0.5716], ["Ga", 0.5182, 0.0848, 0.385], ["Ti", 0.4337, 0.214, 0.6514], ["O", 0.0574, 0.226, 0.8733], ["Ga", 0.8794, 0.4465, 0.5041], ["N", 0.3997, 0.6611, 0.3179], ["N", 0.2765, 0.3493, 0.8065], ["Ga", 0.3702, 0.2795, 0.3912], ["O", 0.1519, 0.3877, 0.3119], ["Ga", 0.3441, 0.6644, 0.3898], ["N", 0.4454, 0.0375, 0.6217], ["N", 0.9126, 0.2188, 0.3901], ["Ga", 0.3905, 0.1447, 0.4917], ["O", 0.8133, 0.5366, 0.5509], ["O", 0.239, 0.1203, 0.6306], ["N", 0.0785, 0.24, 0.7108], ["Ti", 0.7725, 0.374, 0.6766], ["Ga", 0.6859, 0.9629, 0.8005], ["Ga", 0.9198, 0.8265, 0.4115], ["Ti", 0.3433, 0.8418, 0.5987], ["O", 0.4637, 0.6067, 0.4176], ["O", 0.6447, 0.7648, 0.721], ["Ga", 0.954, 0.5061, 0.7866], ["Ga", 0.0137, 0.7068, 0.5524], ["O", 0.7058, 0.5401, 0.3478], ["Ga", 0.0019, 0.05, 0.7345], ["O", 0.8277, 0.5081, 0.8363], ["Ti", 0.3425, 0.4757, 0.2948], ["O", 0.3874, 0.3508, 0.3254], ["O", 0.5868, 0.2065, 0.7002], ["O", 0.8466, 0.7489, 0.7796], ["Ga", 0.1934, 0.4253, 0.8559], ["O", 0.6398, 0.2446, 0.3522], ["Ga", 0.3614, 0.0245, 0.2772], ["Ga", 0.1115, 0.1477, 0.4709], ["O", 0.7339, 0.1465, 0.8332], ["N", 0.2305, 0.3068, 0.4269], ["Ti", 0.61, 0.4259, 0.5603], ["Ga", 0.3903, 0.4638, 0.4704], ["Ga", 0.5272, 0.0083, 0.6865], ["O", 0.1891, 0.9719, 0.3114], ["O", 0.3916, 0.9153, 0.2327], ["Ti", 0.7127, 0.8463, 0.6549], ["Ga", 0.9243, 0.218, 0.8237], ["O", 0.6396, 0.3199, 0.6176], ["O", 0.3354, 0.7041, 0.7786], ["N", 0.9211, 0.0808, 0.4852], ["Ti", 0.1463, 0.5177, 0.5451], ["O", 0.1625, 0.6898, 0.59], ["O", 0.5868, 0.0116, 0.7547], ["Ga", 0.0415, 0.9858, 0.6206], ["O", 0.4174, 0.9503, 0.3347], ["N", 0.4707, 0.1893, 0.8049], ["Ga", 0.6442, 0.7381, 0.4309], ["Ga", 0.2025, 0.9569, 0.3889], ["O", 0.3753, 0.8102, 0.4341], ["O", 0.1684, 0.6933, 0.2857], ["Ga", 0.314, 0.0727, 0.7545], ["Ga", 0.3482, 0.5753, 0.6529], ["O", 0.8191, 0.5597, 0.6769], ["O", 0.6626, 0.4003, 0.2396], ["Ga", 0.4019, 0.7597, 0.8518], ["N", 0.575, 0.7819, 0.8261], ["N", 0.7596, 0.8609, 0.5781], ["Ga", 0.6406, 0.1973, 0.7782], ["O", 0.3591, 0.472, 0.2255], ["O", 0.3919, 0.9827, 0.5167], ["Ti", 0.4908, 0.9052, 0.4856], ["N", 0.1329, 0.026, 0.7834], ["O", 0.8929, 0.3334, 0.6474], ["O", 0.0792, 0.9917, 0.4302], ["Ga", 0.8173, 0.318, 0.3766], ["Ti", 0.8062, 0.0594, 0.4288], ["N", 0.0511, 0.408, 0.8038], ["Ga", 0.3742, 0.7943, 0.2838], ["O", 0.2629, 0.1178, 0.8906], ["Ga", 0.3885, 0.0756, 0.8647], ["O", 0.7697, 0.6767, 0.4458], ["O", 0.1597, 0.5405, 0.7045], ["N", 0.5668, 0.2726, 0.5204], ["Ga", 0.2398, 0.27, 0.5884], ["N", 0.0635, 0.6256, 0.4983], ["O", 0.6234, 0.0471, 0.4343], ["O", 0.9031, 0.4446, 0.3173], ["O", 0.9496, 0.7851, 0.8688], ["O", 0.3804, 0.5223, 0.7189], ["O", 0.6509, 0.587, 0.895], ["O", 0.5119, 0.4, 0.4363], ["O", 0.8787, 0.0491, 0.7862], ["N", 0.8395, 0.4472, 0.4313], ["O", 0.7894, 0.891, 0.3944], ["O", 0.6787, 0.9841, 0.6582], ["O", 0.6197, 0.8309, 0.4855], ["O", 0.4416, 0.3564, 0.606], ["Ti", 0.8476, 0.0566, 0.5541], ["Ga", 0.9045, 0.7237, 0.7124], ["N", 0.0451, 0.7655, 0.3827], ["N", 0.2109, 0.4315, 0.6078], ["Ga", 0.1727, 0.1633, 0.8418], ["O", 0.538, 0.6755, 0.625], ["Ti", 0.5848, 0.7285, 0.5552], ["Ga", 0.1069, 0.3488, 0.3911], ["Ga", 0.035, 0.2914, 0.6444], ["Ga", 0.0969, 0.5235, 0.3179], ["H", 0.5253, 0.2769, 0.2486], ["H", 0.6703, 0.4284, 0.2031], ["H", 0.4015, 0.2642, 0.2864], ["H", 0.3317, 0.3947, 0.2013], ["H", 0.5936, 0.6309, 0.8974], ["H", 0.2322, 0.6042, 0.9162], ["H", 0.9932, 0.7728, 0.8995], ["H", 0.3055, 0.8636, 0.9074]]}, "definitions": "The barrier for holes is the channel's valence edge less the insulator's, and that for electrons is the insulator's conduction edge less the channel's. By our own rule, the glass's valence edge passes over one filled level for every 20 anions, which in oxides usually puts it 0.2 to 0.7 eV under the highest, and with nitrogen can put it further. Its conduction edge passes over up to as many empty levels that are spread over fewer than ten atoms.", "run_times": ["r²SCAN and HSE06 on the channel in our DFT code, 2 runs (3 to 12 atoms): 8 to 30 s each on 16 vCPUs (AMD EPYC, Intel Xeon).", "melt, quench and vibrations of the glass with PET-MAD, 6 runs (122 atoms): 1,941 to 3,144 s each on 4 vCPUs (AMD EPYC).", "r²SCAN relaxation of the glass in our DFT code, 6 runs (122 atoms): 311 to 630 s each on 16 vCPUs (AMD EPYC, Intel Xeon).", "levels of the glass in our DFT code, once with HSE06 and twice with dielectric-dependent PBE0, 6 runs (122 atoms): 480 to 1,030 s each on 16 vCPUs (AMD EPYC, Intel Xeon).", "melt and quench of the film with PET-MAD, 16 runs (143 atoms): 1,013 to 3,450 s each on 4 vCPUs (AMD EPYC, Intel Xeon).", "relaxation of the sheet on the film with PET-MAD and D3, 16 runs (179 atoms): 455 to 919 s each on 4 vCPUs (AMD EPYC).", "r²SCAN+rVV10 relaxation of the stack in our DFT code, 16 runs (179 atoms): 74 to 144 s each on 16 vCPUs (AMD EPYC, Intel Xeon)."]}